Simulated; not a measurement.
{"formula": "KVO2(IO3)2·H2O", "space_group": "P2_12_12_1", "property": "refractive index and optical absorption", "method": {"name": "r²SCAN by independent particles, moved to HSE06's gap, without excitons, local fields, phonons or spin–orbit coupling", "program": "dft", "known_error": "In our tests on 54 crystals with direct gaps over 1.2 eV, it missed the refractive index measured below the gap by 3% on average, while Abbe numbers were about a quarter too high, and absorption near the edge was often only half the measured."}, "notes": ["If p, d or f levels of I form a band edge, spin–orbit coupling mixes them, which can brighten a weak or forbidden transition, though not one that parity forbids.", "The onsets share the error of HSE06's gap. In our tests on 35 oxides of early transition metals to which it gave over 4 eV, HSE06's gap was always wider than the measured one, mostly an edge of absorption, by 1.0 eV on average.", "The remaining notes are on the crystal's structure and ground state.", "In a chromate or an alkali metal's vanadate, the gap in r²SCAN can be too wide, as four were by 15 to 23% in our tests."], "structure": {"cell": {"a": 5.864, "b": 8.71, "c": 16.571}, "sites": [["K", "4a", 0.186, 0.1683, 0.2577], ["V", "4a", 0.2056, 0.4971, 0.5908], ["H", "4a", -0.0141, 0.0626, 0.6708], ["H", "4a", 0.1357, 0.1742, 0.7239], ["I", "4a", 0.1439, 0.8709, 0.0653], ["I", "4a", 0.2249, 0.2633, 0.9013], ["O", "4a", 0.0545, 0.1651, 0.6716], ["O", "4a", 0.0202, 0.4784, 0.363], ["O", "4a", 0.0214, 0.8707, 0.6296], ["O", "4a", 0.078, 0.0915, 0.9468], ["O", "4a", 0.0824, 0.6789, 0.1065], ["O", "4a", 0.0879, 0.3424, 0.511], ["O", "4a", 0.1101, 0.381, 0.0528], ["O", "4a", 0.1716, 0.5295, 0.6859], ["O", "4a", 0.1926, 0.8171, 0.3057]], "relaxed_in": "r²SCAN", "starting_structure": "a measured one from the Crystallography Open Database"}, "values": {"refractive_index_at_long_wavelengths": 1.91, "electronic_permittivity": 3.65, "refractive_index_at_589_nm": 1.96, "refractive_index_at_589_nm_by_polarisation": {"along a": 1.91, "along b": 1.97, "along c": 2.0}, "birefringence_at_long_wavelengths": 0.087, "birefringence_at_589_nm": 0.092, "abbe_number": 26, "onset_of_direct_absorption_at_1_per_μm_eV": 4.57, "onset_above_band_gap_eV": 0.08, "onset_of_direct_absorption_at_10_per_μm_eV": 4.63, "direct_absorption_at_589_nm_per_μm": 0, "efficiency_of_an_ideal_solar_cell_0.5_μm_thick_by_direct_absorption_percent": 0.0}, "ground_state": {"method": "r²SCAN", "program": "dft", "energy_above_hull_meV_per_atom": 0, "magnetic_order": "none"}, "notes_on_the_results": {"notes": ["Every transition is moved up by 1.19 eV, which makes the least direct gap 4.57 eV, as in HSE06. The band gap in HSE06 is 4.49 eV, and without phonons nothing is absorbed between the two.", "The transition across r²SCAN's least direct gap, at Γ, is weak: its Kane energy 2|p|²/m is 0.05 eV, as a mean over polarisations (0.00 along a, 0.03 along b and 0.13 along c). Several states lie at each end, and the Kane energy is summed over those at one end. The first transition at that point whose mean Kane energy is 1 eV or more lies 1.39 eV higher. But absorption is strong just above that gap, so the transition across the least direct gap doesn't describe the edge.", "The polarisations' onsets lie close together: their spread, from where one reaches 1 per μm to where all do, is 0.02 eV.", "Up to 12 eV, the mean ε₂, smoothed by 0.1 eV, has a peak of 5.2 at 6.8 eV."]}, "run_times": {"this_property": ["HSE06 single point with band energies (60 atoms, 8 k-points, bands at 7 k-points): 97 s on 32 vCPUs (Intel Xeon).", "r²SCAN single point with independent-particle optics (60 atoms, 24 k-points, 12-point k-mesh for the optics, 424 bands, k·p interpolation between the k-points): 1.9 min on 16 vCPUs (Intel Xeon).", "r²SCAN single point with independent-particle optics (60 atoms, 24 k-points, 1 k-point for the optics, 114 empty bands): 77 s on 16 vCPUs (Intel Xeon).", "Together these used 1.7 vCPU-hours."]}}